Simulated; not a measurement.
{"formula": "Sr2Cu2SeSF2", "space_group": "P4mm", "property": "spin–orbit splittings at the band edges", "method": {"name": "r²SCAN with spin–orbit coupling", "program": "dft", "known_error": "In our tests on 11 semiconductors with no atom heavier than tellurium, r²SCAN's split-off energies were typically 5% under the measured ones (in Carrier and Wei, arXiv:cond-mat/0403409), while its gaps are usually too narrow, and its spin splittings have had only one test against measurement (Sakano et al., arXiv:1205.3005)."}, "notes": ["The bands, and so the gap, were made self-consistent with spin–orbit coupling, with no atom moved.", "The remaining notes are on the crystal's structure and ground state.", "r²SCAN puts Cu's and Ag's filled d levels too high, so such a compound's gap is typically 0.6 to 1.1 eV too narrow, and can close."], "structure": {"cell": {"a": 3.991, "c": 8.773}, "sites": [["Sr", "1a", 0, 0, 0], ["Sr", "1b", 0.5, 0.5, 0.3293], ["Cu", "2c", 0.5, 0, 0.6815], ["Se", "1a", 0, 0, 0.5036], ["S", "1b", 0.5, 0.5, 0.8316], ["F", "2c", 0.5, 0, 0.164]], "relaxed_in": "r²SCAN", "starting_structure": "a calculated one from the Open Quantum Materials Database"}, "values": {"r²SCAN_gap_without_the_coupling_eV": 1.89, "r²SCAN_gap_with_the_coupling_eV": 1.87, "valence_top_at": "Γ", "conduction_bottom_at": "Γ", "valence_spin_splitting_meV": 0, "valence_spin_splitting_coefficient_α_eV_Å": "under 0.05", "conduction_spin_splitting_meV": 0, "conduction_spin_splitting_coefficient_α_eV_Å": 0.06}, "ground_state": {"method": "r²SCAN", "program": "dft", "energy_above_hull_meV_per_atom": 2, "magnetic_order": "none"}, "notes_on_the_results": {"notes": ["Without the coupling, neither edge is a threefold level that lies clear of the other bands, so no split-off energy is given.", "Spins at the valence edge: the band's two branches lie within 1 meV of each other. Near Γ they have no splitting that is linear in k, or one with a coefficient under 0.05 eV Å. The fit gives about 0.019, which is too small to be resolved here.", "Spins at the conduction edge: the band's two branches lie within 1 meV of each other. Near Γ they part by 2αk, with a linear coefficient α of 0.06 eV Å across [0 0 1] and next to nothing along it. The spins circle round the point at right angles to k, in Rashba's pattern. Their component along any one axis makes up at most 50% of their squared length, with each direction of k weighted by its splitting squared. Rashba's pattern makes up 100% of the spins' squared length, with the same weights."]}, "run_times": {"this_property": ["r²SCAN+SOC single point with band energies (8 atoms, 64 k-points, with a search for the band edges over many further k-points): 25 s on 16 vCPUs (AMD EPYC)."]}}